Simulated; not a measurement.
{"formula": "BiAlO3", "space_group": "R3c", "property": "spin–orbit splittings at the band edges", "method": {"name": "r²SCAN with spin–orbit coupling", "program": "dft", "known_error": "In our tests on 11 semiconductors with no atom heavier than tellurium, r²SCAN's split-off energies were typically 5% under the measured ones (in Carrier and Wei, arXiv:cond-mat/0403409), while its gaps are usually too narrow, and its spin splittings have had only one test against measurement (Sakano et al., arXiv:1205.3005)."}, "notes": ["The bands, and so the gap, were made self-consistent with spin–orbit coupling, with no atom moved.", "Coordinates of k are in the reciprocal axes of the conventional cell.", "The remaining notes are on the crystal's structure and ground state.", "The measured crystal that matches it was made under high pressure, and may be only metastable at normal pressure.", "A real form can lie above another if it is made at high pressure or temperature. DFT can also misrank two forms, as r²SCAN puts rutile above anatase, and hcp Co above bcc.", "With spin–orbit coupling a gap in r²SCAN is usually too narrow, so it needn't be nearer the real one than the gap without."], "caution": "The crystal's structure or ground state is in some doubt; see the notes after the results.", "structure": {"cell": {"a": 5.373, "c": 13.357}, "sites": [["Bi", "6a", 0, 0, 0], ["Al", "6a", 0, 0, 0.2241], ["O", "18b", 0.1353, 0.3445, 0.295]], "relaxed_in": "r²SCAN", "starting_structure": "a measured one from the Crystallography Open Database"}, "values": {"r²SCAN_gap_without_the_coupling_eV": 3.45, "r²SCAN_gap_with_the_coupling_eV": 3.02, "valence_top_at": "near k = (0, 0.31, 1.03)", "conduction_bottom_at": "near k = (0.03, 0.48, 1)", "valence_spin_splitting_meV": 26, "conduction_spin_splitting_meV": 37, "conduction_spin_splitting_coefficient_α_eV_Å": 0.51}, "ground_state": {"method": "r²SCAN", "program": "dft", "energy_above_hull_meV_per_atom": 53, "magnetic_order": "none"}, "notes_on_the_results": {"notes": ["Without the coupling, neither edge is a threefold level that lies clear of the other bands, so no split-off energy is given.", "Spins at the valence edge: the band's two branches lie 26 meV apart. The edge is a valley away from the k-points at which time reversal makes them meet, so it has no Rashba coefficient. Of such points the band comes nearest to the edge at the zone-boundary point k = (0, 0.5, 1), 81 meV lower, near which its branches part by 2αk, with α of 0.10 eV Å roughly across [1 2 0] and next to nothing along it.", "Spins at the conduction edge: the band's two branches lie 37 meV apart. The edge lies 0.036 Å⁻¹ from the zone-boundary point k = (0, 0.5, 1), where time reversal makes them meet, and 9.4 meV lower than the band there. Near that point they part by 2αk, with a linear coefficient α of 0.51 eV Å along [1 0 0], 0.45 along [1 2 2], and next to nothing at right angles to both. The spins circle round the point at right angles to k, in Rashba's pattern. Their component along any one axis makes up at most 56% of their squared length, with each direction of k weighted by its splitting squared. The points that are equivalent to it, or nearly, have other axes, and over them all the share is 48%.", "The remaining notes are on the crystal's structure and ground state.", "Another structure of this formula, one built by analogy with a form of BiGaO₃, in space group Pcca, lies 7 meV per atom below the crystal.", "Without spin–orbit coupling, a wide gap in r²SCAN of an oxide of Bi is typically within about 10% of the measured edge of absorption."]}, "run_times": {"this_property": ["r²SCAN+SOC single point with band energies (10 atoms, 108 k-points, with a search for the band edges): 49 s on 16 vCPUs (AMD EPYC)."]}}